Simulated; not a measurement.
{"formula": "BiAlS2", "space_group": "C2/c", "property": "surface energy and work function", "of": {"face": "(1 1 1)", "termination": "2 S, with Bi at 0.52 Å beneath it as cut"}, "method": {"name": "r²SCAN on a slab", "program": "dft", "known_error": "In our r²SCAN tests, work functions were 0.2 eV too low on average and up to 0.7 (37 faces of 16 crystals), and five elements' mean surface energies within 21% of measurement; compounds' are untested."}, "notes": ["The surface stress is rough: in our test on one face of a metal, it went from 0.8 to 1.9 N/m with the mesh and the thickness.", "The cut breaks 6.7 Al–S (2.40 to 2.43 Å) and 1.7 Bi–Bi (3.37 Å) bonds per nm², for the two new faces together.", "The slab is bare and stoichiometric. A learned potential (PET-OMat) chose its cut and starting positions, from which r²SCAN relaxed it. A reconstruction may have been missed, and no other thickness was tried.", "The values leave out spin–orbit coupling."], "caution": "Some of these results are doubtful; see the notes after them.", "structure": {"cell": {"a": 16.517, "b": 3.513, "c": 6.126, "beta": 97.52}, "sites": [["Bi", "4e", 0, 0.1985, 0.25], ["Al", "4c", 0.25, 0.25, 0], ["S", "8f", 0.1708, 0.2441, 0.3052]], "relaxed_in": "r²SCAN", "starting_structure": "a calculated one from the Alexandria database", "slab": {"atoms": 32, "thickness_A": 11.8, "surface_cell": {"a": 7.06, "b": 8.44, "gamma": 90.4}}}, "values": {"surface_energy_J_per_m2": 0.34, "work_function_eV": 4.46, "tensile_surface_stress_averaged_over_directions_N_per_m": 0.2, "outer_atoms_move_out_from_slab_middle_A": {"S": 0.04}}, "ground_state": {"method": "r²SCAN", "program": "dft", "energy_above_hull_meV_per_atom": 29, "magnetic_order": "none"}, "notes_on_the_results": {"notes": ["The atoms of so soft a crystal can stay where the learned potential left them, with forces under the limit, so the outer atoms' moves are unsure.", "The final run, on a finer mesh than the relaxation's, leaves forces of up to 0.08 eV/Å, so the moves are rough."]}, "run_times": {"this_property": ["The learned potential PET-OMat, first guess at the structure, which DFT may not use (8 atoms): 10 s on 4 vCPUs (Intel Xeon).", "The learned potential PET-OMat, screening and relaxations of candidate slabs, 3 runs (at most 112 atoms): from 42 s (1 face) to 4.9 min (15 faces) on 16 vCPUs (AMD EPYC), summing to 6.8 min.", "r²SCAN relaxation in a fixed cell, 5 runs (cell with vacuum): from 55 s (32 atoms, 30 k-points, 8 steps) to 85 s (48 atoms, 24 k-points, 5 steps) on 16 vCPUs (AMD EPYC), summing to 5.4 min.", "r²SCAN single point, 10 runs: from 21 s (8 atoms, 1,232 k-points) to 82 s (48 atoms, 48 k-points, cell with vacuum) on 16 vCPUs (AMD EPYC), summing to 7.5 min.", "Together these used 5.3 vCPU-hours.", "These runs were for 5 cuts of its faces together."]}}